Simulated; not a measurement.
{"formula": "C2H6ClN3OS", "space_group": "P2_1/c", "property": "orbital make-up of the electronic states", "method": {"name": "r²SCAN+rVV10, with Löwdin's projections of the states", "program": "our DFT code", "known_error": "In our tests on 61 crystals, our DFT code and VASP agreed within 0.05 eV on a centre and 1 point on a share nine times in ten, but another choice of orbitals often changes a share by 10 to 60% of itself, and typically moves a centre by 0.1 eV, or by 0.3 for an early metal's d and 0.7 for a metal's p."}, "notes": ["Our DFT code projects the states on free atoms' orbitals, made orthogonal by Löwdin's method, and our own script averages over energy, so counts and shares are approximate.", "A shell's centre is the mean energy of the middle 80% of its filled states, over all its element's atoms, and its marks are the means around their 10% and 90% points. Its count includes its share of the bonds, so a formally empty shell has one too.", "Energies are from the valence-band top, and states are counted down to −12 eV. A shell may have gaps between its marks, so its centre is a mean and needn't be a level. Weight in a distant band can pull a mark far out, and the centre too.", "The shares of the highest filled and the lowest empty state are means over any states that are degenerate with them. Those within 0.3 eV can differ, since a flatter band nearby can outweigh that state.", "The rest of the states lies in shells that aren't named, such as most elements' outer s, or in no orbital, as between the atoms.", "The remaining notes are on the crystal's structure and ground state.", "In a crystal of molecules, the gap in r²SCAN+rVV10 was typically 35 to 45% narrower than by G₀W₀ in our tests."], "caution": "Some of these results are doubtful; see the notes after them.", "structure": {"cell": {"a": 4.923, "b": 8.693, "c": 14.036, "beta": 97.53}, "sites": [["C", "4e", 0.0176, 0.211, 0.0517], ["C", "4e", 0.1296, 0.5339, 0.334], ["H", "4e", 0.0442, 0.1727, 0.429], ["H", "4e", 0.1592, 0.0344, 0.7718], ["H", "4e", 0.2932, 0.1259, 0.5278], ["H", "4e", 0.3155, 0.6394, 0.5453], ["H", "4e", 0.3321, 0.6912, 0.7203], ["H", "4e", 0.407, 0.6618, 0.1639], ["O", "4e", 0.2937, 0.745, 0.6589], ["N", "4e", 0.1278, 0.1883, 0.4984], ["N", "4e", 0.2075, 0.6284, 0.4777], ["N", "4e", 0.2932, 0.529, 0.4133], ["S", "4e", 0.1441, 0.1602, 0.1681], ["Cl", "4e", 0.3942, 0.5509, 0.8509]], "relaxed_in": "r²SCAN+rVV10", "starting_structure": "a measured one from the Crystallography Open Database"}, "values": {"filled_shells": {"C 2p": {"electrons_per_atom": 2.4, "centre_eV": -5.85, "lower_mark_eV": -10.3, "upper_mark_eV": -1.9}, "H 1s": {"electrons_per_atom": 0.5, "centre_eV": -7.58, "lower_mark_eV": -10.6, "upper_mark_eV": -4.4}, "O 2p": {"electrons_per_atom": 5.0, "centre_eV": -3.95, "lower_mark_eV": -7.6, "upper_mark_eV": -1.6}, "N 2p": {"electrons_per_atom": 3.6, "centre_eV": -5.66, "lower_mark_eV": -10.6, "upper_mark_eV": -0.9}, "S 3p": {"electrons_per_atom": 3.8, "centre_eV": -3.78, "lower_mark_eV": -8.0, "upper_mark_eV": -1.1}, "Cl 3p": {"electrons_per_atom": 5.7, "centre_eV": -0.97, "lower_mark_eV": -1.7, "upper_mark_eV": -0.8}}, "shares_within_0.3_eV_of_the_valence_band_top_percent": {"N 2p": 63, "S 3p": 17, "C 2p": 12, "Cl 3p": 6, "the rest": 1}, "shares_within_0.3_eV_of_the_conduction_band_bottom_percent": {"C 2p": 49, "N 2p": 24, "S 3p": 17, "H 1s": 1, "the rest": 8}, "shares_of_the_highest_filled_state_percent": {"N 2p": 65, "S 3p": 17, "C 2p": 12, "Cl 3p": 4, "the rest": 1}, "shares_of_the_lowest_empty_state_percent": {"C 2p": 49, "N 2p": 22, "S 3p": 18, "H 1s": 1, "the rest": 9}}, "ground_state": {"method": "r²SCAN+rVV10", "program": "our DFT code", "energy_above_hull_meV_per_atom": 189, "magnetic_order": "none"}, "notes_on_the_results": {"notes": ["What a shell has below the lowest energy that is counted, as in the 2s bands of N, O and F, is left out, so its count can be short. That limit may run through a band here, so the marks and centres of C 2p, H 1s and N 2p may depend on it."]}, "run_times": {"this_property": ["Our DFT code, r²SCAN+rVV10 single point with density of states (56 atoms, 45 k-points, 336-point k-mesh for the density of states): 96 s on 16 vCPUs (Intel Xeon)."]}}